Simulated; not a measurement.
{"series": "recombinative desorption, as the strain changes (reaction: H* + H* → H₂(g); crystal: Si₀.₅Ge₀.₅; face: (001)-2×1; cover of the other sites: none; at neighbouring atoms of two dimers in one row (Si–H and Si–H))", "what_changes": "the strain", "about": "These values are gathered from the members' own records, and the series may have further members that aren't given here. A pair of members is compared in the methods that have both. The methods disagree on it if two put it in opposite orders, each by more than any stated margin, and it's otherwise too close to tell if one is within that margin. Signs are counted likewise. A percentage is null where the mean size is within the margin. Agreement between methods doesn't show that they're right.", "quantities": [{"quantity": "the barrier from the lowest earlier minimum on the surface to the saddle, in eV", "methods_and_checks": ["Plane-wave PAW DFT on slabs in the DFT code, with no zero-point terms. A learned potential proposed the structures, r²SCAN+rVV10 converged them, and any other method is a single point on those. This sort of step missed our check against measurements. Against 6 measured barriers to the desorption of H₂ from Si, Ge and diamond, and of HCl and HBr from Ge, with zero-point terms added and the lowest of our mechanisms for each, r²SCAN+rVV10 was off by 0.33 eV on average (15% of their mean size), and too high in 4. On the same structures the error was 0.34 eV (15%) in HSE06-D3(BJ), 0.43 eV (19%) in rev-vdW-DF2, 0.49 eV (21%) in RPBE. Of 8 differences over 0.3 eV between those cases, r²SCAN+rVV10 had the right sign in 8, and was off by 0.63 eV (39%) on average. Most of the references rest on desorption peaks with an assumed prefactor, and are uncertain by about 15%. The largest misses, on diamond, are each for one mechanism. RPBE has no dispersion term, so can put a state that dispersion binds, as it does a large adsorbed molecule, far too high. The methods' agreement is therefore also counted without it."], "members": [{"member": "that of growth on Si", "note": "Its own record lists a doubt. The program warned of one of its states in HSE06-D3(BJ).", "r²SCAN+rVV10": 2.67, "HSE06-D3(BJ)": 2.77, "rev-vdW-DF2": 2.16, "RPBE": 2.16}, {"member": "none", "r²SCAN+rVV10": 2.02, "HSE06-D3(BJ)": 1.95, "rev-vdW-DF2": 1.78, "RPBE": 1.79}], "agreement": {"margin": 0.03, "all methods but RPBE": {"on_each_member's_sign": {"agree": 2, "disagree": 0}, "on_each_pair's_order": {"agree": 1, "disagree": 0}}, "all methods": {"on_each_member's_sign": {"agree": 2, "disagree": 0}, "on_each_pair's_order": {"agree": 1, "disagree": 0}}, "HSE06-D3(BJ) against r²SCAN+rVV10": {"on_each_member's_sign": {"agree": 2, "disagree": 0}, "on_each_pair's_order": {"agree": 1, "disagree": 0}, "mean_difference": 0.015, "mean_absolute_difference_as_percent_of_the_mean_size": 3.6, "mean_absolute_difference_in_changes_between_members_as_percent_of_their_mean_size": 26.2}, "rev-vdW-DF2 against r²SCAN+rVV10": {"on_each_member's_sign": {"agree": 2, "disagree": 0}, "on_each_pair's_order": {"agree": 1, "disagree": 0}, "mean_difference": -0.375, "mean_absolute_difference_as_percent_of_the_mean_size": 16.0, "mean_absolute_difference_in_changes_between_members_as_percent_of_their_mean_size": 41.5}, "RPBE against r²SCAN+rVV10": {"on_each_member's_sign": {"agree": 2, "disagree": 0}, "on_each_pair's_order": {"agree": 1, "disagree": 0}, "mean_difference": -0.37, "mean_absolute_difference_as_percent_of_the_mean_size": 15.8, "mean_absolute_difference_in_changes_between_members_as_percent_of_their_mean_size": 43.1}}}, {"quantity": "the largest rise on the whole way from the reactants to the products, any desorption included, in eV", "methods_and_checks": ["Plane-wave PAW DFT on slabs in the DFT code, with no zero-point terms. A learned potential proposed the structures, r²SCAN+rVV10 converged them, and any other method is a single point on those. This sort of step missed our check against measurements. Against 6 measured barriers to the desorption of H₂ from Si, Ge and diamond, and of HCl and HBr from Ge, with zero-point terms added and the lowest of our mechanisms for each, r²SCAN+rVV10 was off by 0.33 eV on average (15% of their mean size), and too high in 4. On the same structures the error was 0.34 eV (15%) in HSE06-D3(BJ), 0.43 eV (19%) in rev-vdW-DF2, 0.49 eV (21%) in RPBE. Of 8 differences over 0.3 eV between those cases, r²SCAN+rVV10 had the right sign in 8, and was off by 0.63 eV (39%) on average. Most of the references rest on desorption peaks with an assumed prefactor, and are uncertain by about 15%. The largest misses, on diamond, are each for one mechanism. RPBE has no dispersion term, so can put a state that dispersion binds, as it does a large adsorbed molecule, far too high. The methods' agreement is therefore also counted without it."], "members": [{"member": "that of growth on Si", "note": "Its own record lists a doubt. The program warned of one of its states in HSE06-D3(BJ).", "r²SCAN+rVV10": 2.67, "HSE06-D3(BJ)": 2.77, "rev-vdW-DF2": 2.16, "RPBE": 2.16}, {"member": "none", "r²SCAN+rVV10": 2.02, "HSE06-D3(BJ)": 1.95, "rev-vdW-DF2": 1.78, "RPBE": 1.79}], "agreement": {"margin": 0.03, "all methods but RPBE": {"on_each_member's_sign": {"agree": 2, "disagree": 0}, "on_each_pair's_order": {"agree": 1, "disagree": 0}}, "all methods": {"on_each_member's_sign": {"agree": 2, "disagree": 0}, "on_each_pair's_order": {"agree": 1, "disagree": 0}}, "HSE06-D3(BJ) against r²SCAN+rVV10": {"on_each_member's_sign": {"agree": 2, "disagree": 0}, "on_each_pair's_order": {"agree": 1, "disagree": 0}, "mean_difference": 0.015, "mean_absolute_difference_as_percent_of_the_mean_size": 3.6, "mean_absolute_difference_in_changes_between_members_as_percent_of_their_mean_size": 26.2}, "rev-vdW-DF2 against r²SCAN+rVV10": {"on_each_member's_sign": {"agree": 2, "disagree": 0}, "on_each_pair's_order": {"agree": 1, "disagree": 0}, "mean_difference": -0.375, "mean_absolute_difference_as_percent_of_the_mean_size": 16.0, "mean_absolute_difference_in_changes_between_members_as_percent_of_their_mean_size": 41.5}, "RPBE against r²SCAN+rVV10": {"on_each_member's_sign": {"agree": 2, "disagree": 0}, "on_each_pair's_order": {"agree": 1, "disagree": 0}, "mean_difference": -0.37, "mean_absolute_difference_as_percent_of_the_mean_size": 15.8, "mean_absolute_difference_in_changes_between_members_as_percent_of_their_mean_size": 43.1}}}, {"quantity": "the reaction energy, in eV", "methods_and_checks": ["Plane-wave PAW DFT on slabs in the DFT code, with no zero-point terms. A learned potential proposed the structures, r²SCAN+rVV10 converged them, and any other method is a single point on those. This sort of step missed our check against measurements. Against 6 measured barriers to the desorption of H₂ from Si, Ge and diamond, and of HCl and HBr from Ge, with zero-point terms added and the lowest of our mechanisms for each, r²SCAN+rVV10 was off by 0.33 eV on average (15% of their mean size), and too high in 4. On the same structures the error was 0.34 eV (15%) in HSE06-D3(BJ), 0.43 eV (19%) in rev-vdW-DF2, 0.49 eV (21%) in RPBE. Of 8 differences over 0.3 eV between those cases, r²SCAN+rVV10 had the right sign in 8, and was off by 0.63 eV (39%) on average. Most of the references rest on desorption peaks with an assumed prefactor, and are uncertain by about 15%. The largest misses, on diamond, are each for one mechanism. RPBE has no dispersion term, so can put a state that dispersion binds, as it does a large adsorbed molecule, far too high. The methods' agreement is therefore also counted without it."], "members": [{"member": "that of growth on Si", "note": "Its own record lists a doubt.", "r²SCAN+rVV10": 1.77, "HSE06-D3(BJ)": 1.7, "rev-vdW-DF2": 1.49, "RPBE": 1.31}, {"member": "none", "r²SCAN+rVV10": 1.85, "HSE06-D3(BJ)": 1.76, "rev-vdW-DF2": 1.57, "RPBE": 1.4}], "agreement": {"margin": 0.03, "all methods but RPBE": {"on_each_member's_sign": {"agree": 2, "disagree": 0}, "on_each_pair's_order": {"agree": 1, "disagree": 0}}, "all methods": {"on_each_member's_sign": {"agree": 2, "disagree": 0}, "on_each_pair's_order": {"agree": 1, "disagree": 0}}, "HSE06-D3(BJ) against r²SCAN+rVV10": {"on_each_member's_sign": {"agree": 2, "disagree": 0}, "on_each_pair's_order": {"agree": 1, "disagree": 0}, "mean_difference": -0.08, "mean_absolute_difference_as_percent_of_the_mean_size": 4.4, "mean_absolute_difference_in_changes_between_members_as_percent_of_their_mean_size": 25.0}, "rev-vdW-DF2 against r²SCAN+rVV10": {"on_each_member's_sign": {"agree": 2, "disagree": 0}, "on_each_pair's_order": {"agree": 1, "disagree": 0}, "mean_difference": -0.28, "mean_absolute_difference_as_percent_of_the_mean_size": 15.5, "mean_absolute_difference_in_changes_between_members_as_percent_of_their_mean_size": 0.0}, "RPBE against r²SCAN+rVV10": {"on_each_member's_sign": {"agree": 2, "disagree": 0}, "on_each_pair's_order": {"agree": 1, "disagree": 0}, "mean_difference": -0.455, "mean_absolute_difference_as_percent_of_the_mean_size": 25.1, "mean_absolute_difference_in_changes_between_members_as_percent_of_their_mean_size": 12.5}}}]}